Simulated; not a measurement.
{"formula": "K3NaTe2O8", "space_group": "P-3m1", "property": "relaxed structure and formation energy", "method": {"name": "r²SCAN", "program": "dft", "known_error": "On oxides and halides in our tests, it missed measured formation enthalpies by 0.07 eV per atom and volumes by 1% on average. Its competing phases and elements may have used any of our builds. Put on one zero, their energies agreed within 0.13 meV per atom in nine of ten, but about one magnetic run in fifty ended in another state."}, "notes": ["A learned potential took the relaxation's first steps, and DFT finished it. No distortion of lower symmetry was looked for, except any that an order of spins or orbitals brings, so the crystal may be unstable against one.", "The values with spin–orbit coupling rest on a further run, with no atom moved. All the others leave it out.", "The hull is built from a list of measured and predicted phases of these elements, in the same method. Most of those were relaxed by a learned potential and then loosely by DFT, which in a few left the potential's cell as it was.", "A label such as K1 counts that element's sites, in the structure's order.", "The formation energy is relative to bcc K, bcc Na, trigonal Te and O₂ molecules.", "Our list of phases has no other structure of this formula, so none was compared.", "The gap in r²SCAN is typically 20 to 30% too narrow, by our tests."], "values": {"formation_energy_eV_per_atom": -1.509, "energy_above_hull_meV_per_atom": 50, "cohesive_energy_eV_per_atom": 3.72, "band_gap_eV": 3.3, "gap_is_direct": true, "least_direct_gap_eV": 3.3, "density_g_per_cm3": 3.58, "volume_Å3_per_atom": 17.34, "magnetic_order": "none", "formation_energy_with_spin_orbit_eV_per_atom": -1.5, "band_gap_with_spin_orbit_eV": 3.31, "least_direct_gap_with_spin_orbit_eV": 3.31, "dimensions_of_bonding": 3, "is_polar": false, "nearest_neighbours_Å": {"Te–O": 1.81, "Na–O": 2.37, "K–O": 2.51}, "neighbours": {"K1": "12 O (6 at 2.93 and 6 at 3.49 Å) [distorted KO₁₂ icosahedron]", "K2": "10 O (1 at 2.51, 6 at 3.05 and 3 at 3.16 Å)", "Na": "6 O at 2.37 Å [NaO₆ octahedron, angles 82 to 98°]", "Te": "4 O (1 at 1.81 and 3 at 1.82 Å) [TeO₄ tetrahedron]", "O1": "1 Te at 1.81 Å and 4 K (1 at 2.51 and 3 at 3.49 Å)", "O2": "1 Te at 1.82 Å, 1 Na at 2.37 Å and 4 K (1 at 2.93, 2 at 3.05 and 1 at 3.16 Å)"}, "shortest_distances_of_other_pairs_Å": {"K–Te": 3.37, "K–Na": 3.67}, "lowest_mixture_of_other_formulas": [{"formula": "K2TeO4", "space_group": "C2/c", "share_of_atoms": 0.75, "formation_energy_eV_per_atom": -1.558, "structure_is_from": "our own calculations"}, {"formula": "Na2TeO4", "space_group": "P4_122", "share_of_atoms": 0.25, "formation_energy_eV_per_atom": -1.558, "structure_is_by_analogy": true}], "energy_above_that_mixture_meV_per_atom": 50}, "structure": {"cell": {"a": 6.04, "c": 7.685}, "sites": [["K", "1a", 0, 0, 0], ["K", "2d", "1/3", "2/3", 0.3512], ["Na", "1b", 0, 0, 0.5], ["Te", "2d", "1/3", "2/3", 0.7898], ["O", "2d", "1/3", "2/3", 0.0251], ["O", "6i", 0.1722, 0.8278, 0.6997]], "relaxed_in": "r²SCAN", "before_relaxation": {"source": "a calculated one, made by putting other elements into a structure from the Materials Project or the Crystallography Open Database and relaxing it with the learned potential PET-OMat", "space_group": "P-3m1", "cell": {"a": 6.177, "c": 7.896}, "sites": [["K", "1a", 0, 0, 0], ["K", "2d", "1/3", "2/3", 0.3422], ["Na", "1b", 0, 0, 0.5], ["Te", "2d", "1/3", "2/3", 0.7861], ["O", "2d", "1/3", "2/3", 0.0182], ["O", "6i", 0.1729, 0.8271, 0.6987]]}}, "notes_on_the_results": {"notes": ["Through its 6 O, Na shares corners with 6 Te. Through its 4 O, Te shares corners with 3 Na. That count leaves out K.", "No moments survive from a start with parallel spins.", "The band gap is direct, at Γ."]}, "run_times": {"relaxation_and_ground_state": ["The learned potential PET-MAD, first guess at the structure, which DFT may not use (14 atoms): 14 s on 4 vCPUs (Intel Xeon).", "r²SCAN single point, 3 runs (14 atoms): from 5 s (36 k-points) to 11 s (144 k-points) on 4 vCPUs (Intel Xeon), summing to 26 s.", "r²SCAN relaxation (14 atoms, 36 k-points, 6 steps): 12 s on 4 vCPUs (Intel Xeon).", "r²SCAN single point with band energies, 2 runs (14 atoms, 36 k-points): 7 s (bands at 7 k-points) and 8 s (bands at 38 k-points) on 4 vCPUs (Intel Xeon).", "r²SCAN+SOC single point with band energies (14 atoms, 36 k-points, bands at 7 k-points): 12 s on 16 vCPUs (Intel Xeon).", "Together these used 7.7 vCPU-minutes."]}}